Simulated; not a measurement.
{"formula": "Ca13Al14", "space_group": "C2/m", "property": "plasma frequency and Fermi velocity", "method": {"name": "r²SCAN", "program": "The DFT code and BoltzTraP2 26.3.1", "known_error": "In our tests on 28 metals, its plasma frequencies missed the measured ones by 13% in the median and were mostly too high, most of all in the magnets Fe and FeSn, at 1.7 and 2.6 times the measured."}, "notes": ["BoltzTraP2 interpolated the bands from 1692 irreducible k-points. The sums over the Fermi surface are at 300 K, without spin–orbit coupling. The plasma frequency is Drude's, unscreened. All electrons are taken to have one mean free path λ, which isn't calculated. Correlations that make electrons heavier are left out."], "structure": {"cell": {"a": 15.456, "b": 9.811, "c": 9.684, "beta": 108.32}, "sites": [["Ca", "2a", 0, 0, 0], ["Ca", "4i", 0.1958, 0, 0.5842], ["Ca", "4i", 0.4962, 0, 0.297], ["Ca", "8j", 0.1381, 0.2183, 0.2735], ["Ca", "8j", 0.1462, 0.2026, 0.8663], ["Al", "4g", 0, 0.355, 0], ["Al", "4h", 0, 0.2255, 0.5], ["Al", "4i", 0.0018, 0, 0.6566], ["Al", "4i", 0.2596, 0, 0.1566], ["Al", "4i", 0.3405, 0, 0.9328], ["Al", "8j", 0.1579, 0.3657, 0.5832]], "relaxed_in": "r²SCAN", "starting_structure": "a calculated one from the Materials Project"}, "values": {"plasma_frequency_eV": 1.27, "rms_fermi_velocity_1e5_m_per_s": 1.76, "resistivity_times_mean_free_path_1e-16_ohm_m2": 58.6, "lowest_plasma_frequency_eV": 1.14, "highest_plasma_frequency_eV": 1.42, "resistivity_times_mean_free_path_along_best_axis_1e-16_ohm_m2": 48.3, "resistivity_times_mean_free_path_along_worst_axis_1e-16_ohm_m2": 71.2}, "ground_state": {"method": "r²SCAN", "program": "dft", "energy_above_hull_meV_per_atom": 2, "magnetic_order": "none"}, "notes_on_the_results": {"notes": ["The plasma frequency is 1.42 eV at 23° from a, 1.24 along b and 1.14 at 23° from the normal to the ab plane, with a root mean square of 1.27.", "The resistivity times λ is 48.3 × 10⁻¹⁶ Ω m² at 26° from a, 60.9 along b and 71.2 at 26° from the normal to the ab plane, with a harmonic mean of 58.6."]}, "run_times": {"this_property": ["r²SCAN single point with band energies, 10 runs (27 atoms, 75 k-points): from 28 s (bands at 33 k-points) to 7.7 min (bands at 639 k-points) on 16 vCPUs (AMD EPYC), summing to 20 min.", "BoltzTraP2, band interpolation and Boltzmann transport, 5 runs (27 atoms, 8 bands): from 2 s (33 irreducible k-points) to 12 s (1,692 irreducible k-points) on 4 vCPUs (AMD EPYC), summing to 23 s.", "Together these used 5.3 vCPU-hours."]}}